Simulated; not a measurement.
{"formula": "Ba2NpO2(PO4)2", "space_group": "C2/m", "property": "relaxed structure and formation energy", "method": {"name": "r²SCAN+U (U = 1 eV on Np)", "program": "dft", "known_error": "On 18 oxides and halides of Np and Pu in our tests, each left out of the fit of its elements' energies, it missed measured formation enthalpies by 0.04 eV per atom on average, but, partly against estimated enthalpies, it put some halides 0.05 to 0.27 too low."}, "notes": ["A learned potential took the relaxation's first steps, and DFT finished it. No distortion of lower symmetry was looked for, except any that an order of spins or orbitals brings, so the crystal may be unstable against one.", "The values with spin–orbit coupling rest on a further run, with no atom moved and the spins started along c. All the others leave it out.", "The hull is built from a list of measured and predicted phases of these elements, in the same method. Most of those were relaxed by a learned potential and then loosely by DFT, which in a few left the potential's cell as it was.", "The energies of the metals with a U, and of O₂, F₂ and Cl₂, each have a shift that is fitted to measured formation enthalpies.", "A label such as O1 counts that element's sites, in the structure's order.", "The formation energy is relative to bcc Ba, Np's fitted energy, black P (measured enthalpies usually start from red P or else from white P, which lies higher) and O₂'s fitted energy.", "Our list of phases has no other structure of this formula, so none was compared.", "The moments on neptunium are the spins alone, without the orbital moment, which opposes the spin and is usually as large or larger. The real moments on neptunium, and their order, may be quite different, or they may vanish.", "Neptunium has no stable isotope, so this crystal is radioactive.", "The formation energy isn't corrected for spin–orbit coupling.", "In our tests on NpO₂ and PuO₂, the gap in r²SCAN+U was 0.9 to 1.4 eV too narrow (against the measured gaps in McCleskey et al., J. Appl. Phys. 113, 013515, 2013).", "With spin–orbit coupling a gap in r²SCAN+U is usually too narrow, so it needn't be nearer the real one than the gap without.", "r²SCAN+U can choose the wrong magnetic order, or give one to a crystal that really has none."], "caution": "Some of these results are doubtful; see the notes after them.", "structure": {"cell": {"a": 12.571, "b": 5.465, "c": 6.999, "beta": 103.02}, "sites": [["Ba", "4i", 0.3373, 0, 0.2927], ["Np", "2a", 0, 0, 0], ["P", "4i", 0.3525, 0, 0.7758], ["O", "4i", 0.0291, 0, 0.7649], ["O", "4i", 0.2431, 0, 0.629], ["O", "4i", 0.4482, 0, 0.6774], ["O", "8j", 0.1411, 0.2738, 0.084]], "relaxed_in": "r²SCAN+U (U = 1 eV on Np)", "before_relaxation": {"source": "a guess, made by putting other elements into another crystal's structure, and relaxing or resizing it with learned potentials", "space_group": "C2/m", "cell": {"a": 12.575, "b": 5.436, "c": 7.028, "beta": 102.33}, "sites": [["Ba", "4i", 0.3378, 0, 0.2924], ["Np", "2a", 0, 0, 0], ["P", "4i", 0.3539, 0, 0.7714], ["O", "4i", 0.034, 0, 0.7659], ["O", "4i", 0.2454, 0, 0.6269], ["O", "4i", 0.4493, 0, 0.6723], ["O", "8j", 0.1402, 0.2727, 0.0897]]}}, "values": {"formation_energy_eV_per_atom": -3.083, "energy_above_hull_meV_per_atom": 0, "band_gap_eV": 2.2, "gap_is_direct": false, "least_direct_gap_eV": 2.24, "density_g_per_cm3": 5.2, "volume_Å3_per_atom": 15.62, "magnetic_order": "ferromagnetic", "kind_of_order_is_decided_in_this_method": false, "net_moment_μB_per_formula_unit": 1.0, "band_gap_with_spin_orbit_eV": 1.79, "dimensions_of_bonding": 3, "is_polar": false, "nearest_neighbours_Å": {"P–O": 1.52, "Np–O": 1.76, "Ba–O": 2.66}, "neighbours": {"Ba": "11 O at 2.66 to 3.28 Å", "Np": "6 O (2 at 1.76 and 4 at 2.29 Å, the nearest two 180° apart) [NpO₆ octahedron, uneven bonds, angles 81 to 99°]", "P": "4 O (2 at 1.52 and 2 at 1.57 Å)", "O1": "1 Np at 1.76 Å and 2 Ba at 3.28 Å", "O2": "1 P at 1.52 Å and 3 Ba (1 at 2.86 and 2 at 3.01 Å)", "O3": "1 P at 1.52 Å and 2 Ba at 2.66 and 2.74 Å", "O4": "1 P at 1.57 Å, 1 Np at 2.29 Å and 2 Ba at 2.97 and 2.98 Å"}, "shortest_distances_of_other_pairs_Å": {"Ba–P": 3.34}, "lowest_mixture_of_other_formulas": [{"formula": "Ba2P2O7", "space_group": "Pnma", "share_of_atoms": 0.489, "formation_energy_eV_per_atom": -3.112, "structure_is_from": "the Materials Project"}, {"formula": "BaNp(PO4)2", "space_group": "C2/c", "share_of_atoms": 0.267, "formation_energy_eV_per_atom": -3.145, "structure_is_from": "the Materials Project"}, {"formula": "BaNp2O7", "space_group": "I4_1/amd", "share_of_atoms": 0.222, "formation_energy_eV_per_atom": -3.1, "structure_is_by_analogy": true}, {"formula": "O2", "share_of_atoms": 0.022}], "energy_above_that_mixture_meV_per_atom": -34}, "notes_on_the_results": {"notes": ["Another state ties with parallel spins, which are shown by convention.", "The lowest orders that were compared lie within 1 meV per magnetic atom of each other, so in this method the crystal would order only below about 10 K, if at all, unless other pairs of spins couple more strongly.", "Through its 11 O, Ba shares edges with 7 Ba, 3 Np and 4 P, and a corner with 1 P. Through its 6 O, Np shares edges with 6 Ba, and corners with 4 P. Through its 4 O, P shares edges with 4 Ba, and corners with 1 Ba and 2 Np.", "The relaxed crystal is itself among the listed phases, one built by analogy with a form of Ba₂UP₂O₁₀.", "The magnetic order is undecided, since the lowest states are too close to rank with confidence.", "The gap depends on the order: in r²SCAN+U and on the same k-points, another state, with opposed spins and no net moment, has a gap that is 0.07 eV wider.", "Occupations of the f shells' natural orbitals, out of 1 for each spin, with U = 1 eV on Np: Np, majority 1.00, 0.64, 0.28 × 2, 0.12, 0.11, 0.03 and minority 0.60, 0.25 × 2, 0.09 × 2, 0.03, 0.00. These 5f orbitals are found without spin–orbit coupling, which would mix them, so the real states are combinations of them.", "The electrons with a U may settle in several states, and this is the lowest that a search found in this cell.", "The band gap is indirect, from a point near k = (0, 0.39, 0) to the zone-boundary point k = (1, 0, −0.5). Both edges of the gap belong to the majority spin. The least direct gap within one spin lies at the zone-boundary point k = (0.5, 0.5, −0.5). Here k is in the reciprocal axes of the conventional cell."]}, "run_times": {"relaxation_and_ground_state": ["The learned potential PET-OMat, first guess at the structure, which DFT may not use (15 atoms): 9 s on 4 vCPUs (Intel Xeon).", "r²SCAN+U single point, 8 runs (15 atoms): from 31 s (48 k-points, light settings) to 63 s (48 k-points, spin-polarised) on 4 vCPUs, summing to 5.8 min.", "r²SCAN+U single point, 8 runs (spin-polarised): from 10 s (30 atoms, 24 k-points, light settings) to 49 s (30 atoms, 96 k-points) on 16 vCPUs, summing to 2.8 min.", "r²SCAN+U search for the lowest filling of the orbitals, 2 runs (15 atoms, 15 k-points, spin-polarised, light settings): 18 to 20 s each on 4 vCPUs (Intel Xeon).", "r²SCAN+U relaxation (15 atoms, 48 k-points, spin-polarised, 9 steps): 93 s on 16 vCPUs (Intel Xeon).", "r²SCAN+U single point with band energies, 2 runs (15 atoms, 192 k-points, spin-polarised): 29 s (bands at 92 k-points) and 57 s (bands at 50 k-points) on 16 vCPUs.", "r²SCAN+U single point with band energies (15 atoms, 30 k-points, bands at 16 k-points, spin-polarised): 44 s on 4 vCPUs (AMD EPYC).", "r²SCAN+U+SOC single point with band energies, 2 runs (15 atoms, 30 k-points): 39 s (bands at 16 k-points) and 9.4 min (with a search for the band edges over many further k-points) on 16 vCPUs.", "Together these used 4.7 vCPU-hours."]}}